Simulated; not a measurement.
{"formula": "Ba3GeO5", "space_group": "I4/mcm", "property": "shifts of the vibrations at Γ with pressure", "method": {"name": "harmonic modes at Γ, from force constants by perturbation theory in r²SCAN, in cells with 2% less and more volume, with the shape and atoms relaxed", "program": "The DFT code, with our own scripts for the modes and their slopes", "known_error": "In our tests on 14 insulators without moments, half of 62 measured slopes, all under 10 cm⁻¹ per GPa, were met within 0.4, and nine in ten within 1.1."}, "notes": ["A Grüneisen parameter is −d ln ν/d ln V, and a slope is that times the frequency over the bulk modulus, both at zero pressure and 0 K.", "A line whose frequency is imaginary or zero is given no shift.", "Under 50 cm⁻¹ neither a Grüneisen parameter nor a slope counts as a value, since a small error in the forces can change them much.", "In our tests, two codes' Grüneisen parameters differed by up to 0.15 for lines above 170 cm⁻¹, and mostly by up to 0.4 for those from 90 to 150, and none under 90 was compared. For a line near 90 cm⁻¹ that pressure softens fast, they were −5.9 and −4.4.", "Polar modes are taken at their transverse frequencies.", "A negative frequency is an imaginary one.", "Wavevectors q are in the reciprocal axes of the conventional cell.", "The remaining notes are on the crystal's structure and ground state.", "The gap in r²SCAN is typically 20 to 30% too narrow, by our tests."], "caution": "Some of these results are doubtful; see the notes after them.", "structure": {"cell": {"a": 7.319, "c": 11.636}, "sites": [["Ba", "4a", 0, 0, 0.25], ["Ba", "8h", 0.1818, 0.6818, 0], ["Ge", "4b", 0, 0.5, 0.25], ["O", "4c", 0, 0, 0], ["O", "16l", 0.1348, 0.6348, 0.3424]], "relaxed_in": "r²SCAN", "starting_structure": "a calculated one from the Materials Project"}, "values": {"highest_mode_slope_cm-1_per_GPa": 4.8, "highest_mode_gruneisen_parameter": 0.49, "least_gruneisen_parameter_of_modes_from_50_cm-1": 0.19, "modes": [{"frequency_cm-1": -37, "symmetry": "A2u", "allowed_in": "infrared", "gruneisen_parameter": null, "slope_cm-1_per_GPa": null, "kinetic_energy_and_motion": "Ba 54%, O 44%"}, {"frequency_cm-1": 42, "symmetry": "A2g", "allowed_in": "neither Raman nor infrared", "gruneisen_parameter": null, "slope_cm-1_per_GPa": null, "kinetic_energy_and_motion": "Ba 88%"}, {"frequency_cm-1": 54, "symmetry": "Eg", "allowed_in": "Raman", "gruneisen_parameter": 5.4, "slope_cm-1_per_GPa": 3.8, "kinetic_energy_and_motion": "Ba 92%"}, {"frequency_cm-1": 68, "symmetry": "B1g", "allowed_in": "Raman", "gruneisen_parameter": 3.1, "slope_cm-1_per_GPa": 2.8, "kinetic_energy_and_motion": "Ba 100%"}, {"frequency_cm-1": 74, "symmetry": "Eu", "allowed_in": "infrared", "gruneisen_parameter": 4.8, "slope_cm-1_per_GPa": 4.6, "kinetic_energy_and_motion": "Ba 86%"}, {"frequency_cm-1": 83, "symmetry": "Eg", "allowed_in": "Raman", "gruneisen_parameter": 0.4, "slope_cm-1_per_GPa": 0.4, "kinetic_energy_and_motion": "Ba 59%, Ge 24%, O 17%"}, {"frequency_cm-1": 94, "symmetry": "A2g", "allowed_in": "neither Raman nor infrared", "gruneisen_parameter": 6.7, "slope_cm-1_per_GPa": 8.1, "kinetic_energy_and_motion": "O 67%, Ba 33%; turns GeO₄ groups"}, {"frequency_cm-1": 98, "symmetry": "B1u", "allowed_in": "neither Raman nor infrared", "gruneisen_parameter": 1.9, "slope_cm-1_per_GPa": 2.4, "kinetic_energy_and_motion": "Ba 100%"}, {"frequency_cm-1": 106, "symmetry": "A1g", "allowed_in": "Raman", "gruneisen_parameter": 2.5, "slope_cm-1_per_GPa": 3.4, "kinetic_energy_and_motion": "Ba 100%"}, {"frequency_cm-1": 106, "symmetry": "Eu", "allowed_in": "infrared", "gruneisen_parameter": 4.3, "slope_cm-1_per_GPa": 5.9, "kinetic_energy_and_motion": "O 74%, Ba 18%; turns GeO₄ groups"}, {"frequency_cm-1": 109, "symmetry": "B2u", "allowed_in": "neither Raman nor infrared", "gruneisen_parameter": 5.6, "slope_cm-1_per_GPa": 7.9, "kinetic_energy_and_motion": "O 100%; turns GeO₄ groups"}, {"frequency_cm-1": 115, "symmetry": "Eu", "allowed_in": "infrared", "gruneisen_parameter": 2.1, "slope_cm-1_per_GPa": 3.2, "kinetic_energy_and_motion": "Ba 49%, O 37%"}, {"frequency_cm-1": 121, "symmetry": "B2g", "allowed_in": "Raman", "gruneisen_parameter": 0.2, "slope_cm-1_per_GPa": 0.3, "kinetic_energy_and_motion": "Ba 64%, Ge 24%"}, {"frequency_cm-1": 133, "symmetry": "Eg", "allowed_in": "Raman", "gruneisen_parameter": 3.6, "slope_cm-1_per_GPa": 6.3, "kinetic_energy_and_motion": "Ba 45%, O 38%, Ge 17%"}, {"frequency_cm-1": 135, "symmetry": "Eu", "allowed_in": "infrared", "gruneisen_parameter": 2.5, "slope_cm-1_per_GPa": 4.3, "kinetic_energy_and_motion": "Ba 72%, O 19%"}, {"frequency_cm-1": 154, "symmetry": "A2u", "allowed_in": "infrared", "gruneisen_parameter": 2.6, "slope_cm-1_per_GPa": 5.3, "kinetic_energy_and_motion": "O 50%, Ge 29%, Ba 21%; shifts GeO₄ groups"}, {"frequency_cm-1": 163, "symmetry": "A2u", "allowed_in": "infrared", "gruneisen_parameter": 0.5, "slope_cm-1_per_GPa": 1.0, "kinetic_energy_and_motion": "Ba 50%, O 49%"}, {"frequency_cm-1": 168, "symmetry": "A1u", "allowed_in": "neither Raman nor infrared", "gruneisen_parameter": 1.6, "slope_cm-1_per_GPa": 3.5, "kinetic_energy_and_motion": "O 100%"}, {"frequency_cm-1": 175, "symmetry": "Eg", "allowed_in": "Raman", "gruneisen_parameter": 2.32, "slope_cm-1_per_GPa": 5.2, "kinetic_energy_and_motion": "O 86%; turns GeO₄ groups"}, {"frequency_cm-1": 181, "symmetry": "A2g", "allowed_in": "neither Raman nor infrared", "gruneisen_parameter": 0.56, "slope_cm-1_per_GPa": 1.3, "kinetic_energy_and_motion": "Ba 78%, O 22%"}, {"frequency_cm-1": 187, "symmetry": "B2g", "allowed_in": "Raman", "gruneisen_parameter": 2.45, "slope_cm-1_per_GPa": 6.0, "kinetic_energy_and_motion": "O 36%, Ba 35%, Ge 29%; shifts GeO₄ groups"}, {"frequency_cm-1": 239, "symmetry": "Eu", "allowed_in": "infrared", "gruneisen_parameter": 1.93, "slope_cm-1_per_GPa": 6.0, "kinetic_energy_and_motion": "O 96%"}, {"frequency_cm-1": 255, "symmetry": "B1g", "allowed_in": "Raman", "gruneisen_parameter": 1.11, "slope_cm-1_per_GPa": 3.7, "kinetic_energy_and_motion": "O 100%; bends GeO₄ groups"}, {"frequency_cm-1": 278, "symmetry": "B1u", "allowed_in": "neither Raman nor infrared", "gruneisen_parameter": 0.57, "slope_cm-1_per_GPa": 2.0, "kinetic_energy_and_motion": "O 100%; bends GeO₄ groups"}, {"frequency_cm-1": 305, "symmetry": "Eu", "allowed_in": "infrared", "gruneisen_parameter": 0.89, "slope_cm-1_per_GPa": 3.5, "kinetic_energy_and_motion": "O 81%, Ge 18%"}, {"frequency_cm-1": 338, "symmetry": "A1u", "allowed_in": "neither Raman nor infrared", "gruneisen_parameter": 0.91, "slope_cm-1_per_GPa": 4.0, "kinetic_energy_and_motion": "O 100%; bends GeO₄ groups"}, {"frequency_cm-1": 346, "symmetry": "A2u", "allowed_in": "infrared", "gruneisen_parameter": 0.19, "slope_cm-1_per_GPa": 0.8, "kinetic_energy_and_motion": "O 62%, Ge 36%; bends GeO₄ groups"}, {"frequency_cm-1": 353, "symmetry": "A1g", "allowed_in": "Raman", "gruneisen_parameter": 0.77, "slope_cm-1_per_GPa": 3.5, "kinetic_energy_and_motion": "O 100%; bends GeO₄ groups"}, {"frequency_cm-1": 354, "symmetry": "Eg", "allowed_in": "Raman", "gruneisen_parameter": 0.39, "slope_cm-1_per_GPa": 1.8, "kinetic_energy_and_motion": "O 73%, Ge 24%; bends GeO₄ groups"}, {"frequency_cm-1": 366, "symmetry": "Eu", "allowed_in": "infrared", "gruneisen_parameter": 0.85, "slope_cm-1_per_GPa": 4.0, "kinetic_energy_and_motion": "O 82%, Ge 17%"}, {"frequency_cm-1": 379, "symmetry": "B2g", "allowed_in": "Raman", "gruneisen_parameter": 0.32, "slope_cm-1_per_GPa": 1.6, "kinetic_energy_and_motion": "O 69%, Ge 29%; bends GeO₄ groups"}, {"frequency_cm-1": 701, "symmetry": "Eg", "allowed_in": "Raman", "gruneisen_parameter": 0.58, "slope_cm-1_per_GPa": 5.2, "kinetic_energy_and_motion": "O 81%, Ge 19%; stretches Ge–O antisymmetrically"}, {"frequency_cm-1": 712, "symmetry": "Eu", "allowed_in": "infrared", "gruneisen_parameter": 0.56, "slope_cm-1_per_GPa": 5.2, "kinetic_energy_and_motion": "O 84%, Ge 16%; stretches Ge–O antisymmetrically"}, {"frequency_cm-1": 719, "symmetry": "A2u", "allowed_in": "infrared", "gruneisen_parameter": 0.54, "slope_cm-1_per_GPa": 5.1, "kinetic_energy_and_motion": "O 81%, Ge 19%; stretches Ge–O antisymmetrically"}, {"frequency_cm-1": 726, "symmetry": "B2g", "allowed_in": "Raman", "gruneisen_parameter": 0.51, "slope_cm-1_per_GPa": 4.8, "kinetic_energy_and_motion": "O 82%, Ge 18%; stretches Ge–O antisymmetrically"}, {"frequency_cm-1": 752, "symmetry": "A1g", "allowed_in": "Raman", "gruneisen_parameter": 0.48, "slope_cm-1_per_GPa": 4.7, "kinetic_energy_and_motion": "O 100%; stretches Ge–O symmetrically"}, {"frequency_cm-1": 754, "symmetry": "B1u", "allowed_in": "neither Raman nor infrared", "gruneisen_parameter": 0.49, "slope_cm-1_per_GPa": 4.8, "kinetic_energy_and_motion": "O 100%; stretches Ge–O symmetrically"}], "bulk_modulus_GPa": 77, "percent_change_of_axes_for_1_percent_of_volume": {"a": 0.41, "c": 0.19}}, "ground_state": {"method": "r²SCAN", "program": "dft", "energy_above_hull_meV_per_atom": 0, "magnetic_order": "none"}, "notes_on_the_results": {"notes": ["The lowest frequency is too near zero to tell whether the crystal would distort, since for such a vibration a real one under 60 cm⁻¹ can't be told from an imaginary one.", "Its harmonic spectrum, by frozen waves, has a mode of 81i cm⁻¹ at the zone-boundary point q = (0, 0, 1), so the crystal may distort at 0 K, and all of this is for the undistorted structure."]}, "run_times": {"this_property": ["r²SCAN relaxation in a fixed cell, 5 runs (18 atoms, 5×5×5 k-mesh): from 7 s (1 step) to 10 s (3 steps) on 16 vCPUs (AMD EPYC), summing to 43 s.", "r²SCAN DFPT Γ-point phonons with their ground state, 3 runs (18 atoms, 32 k-points): 22 to 27 s each on 16 vCPUs (AMD EPYC), summing to 72 s.", "Together these used 31 vCPU-minutes."]}}